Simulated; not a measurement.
{"formula": "Sc2GeS4", "space_group": "Pnma", "property": "phonon spectrum", "method": {"name": "harmonic phonons by finite displacements in r²SCAN", "program": "The DFT code for the forces and phonopy 4.13 for the interpolation, with our own scripts for the force constants and sums", "known_error": "In our tests of r²SCAN on insulators without moments, the highest optical frequency at Γ, without any longitudinal shift, was typically 1.3% from the measured one (91 crystals) and the entropy at 298 K 1.2% (62), with nine in ten within about 6 and 4%, but one soft polar mode was 30% too low."}, "notes": ["The force constants are from frozen waves at 8 distinct wavevectors, on a superlattice that is at least 7 Å across.", "The LO–TO splitting is from Born charges and ε∞ found by perturbation theory with r²SCAN.", "The optical frequencies at Γ are without the shift of the longitudinal modes.", "On a superlattice under 10 Å across the displacements may be off by 5% or more, since it has few of the long waves on which they rest.", "The sums over the modes are given whether or not the crystal survives to each temperature, and leave out anharmonicity and thermal expansion.", "An instability between the calculated wavevectors could be missed, as could a weak one to a uniform strain.", "The Debye temperature is that of a Debye spectrum with the same mean frequency, and can lie far from the usual one, which rests on the sound waves.", "The dispersion's lines are in the reciprocal axes of the conventional cell, and run from Γ up to the wave that doubles the primitive cell. A point with * is interpolated, which is least sure for the lowest branches, and can make a real mode imaginary. At ζ = 0 the longitudinal modes have their shift for that direction. On a superlattice under 10 Å across, a low mode with * can be off by half or more, as one was in our test of HfVGe.", "Wavevectors q are in the reciprocal axes of the conventional cell.", "The remaining notes are on the crystal's structure and ground state.", "The gap in r²SCAN is typically 20 to 30% too narrow, by our tests."], "values": {"has_imaginary_modes": false, "highest_frequency_cm-1": 387, "optical_frequencies_at_gamma_cm-1": [17, 21, 29, 29, 45, 56, 67, 69, 70, 79, 79, 85, 86, 86, 88, 91, 96, 104, 111, 111, 114, 114, 129, 129, 130, 142, 144, 150, 156, 170, 170, 178, 183, 185, 191, 194, 194, 202, 209, 213, 214, 214, 221, 222, 222, 222, 233, 246, 250, 256, 256, 257, 258, 261, 263, 263, 267, 267, 268, 268, 269, 270, 277, 277, 281, 284, 287, 310, 314, 321, 329, 332, 334, 340, 350, 357, 362, 363, 367, 370, 376], "highest_longitudinal_frequency_at_gamma_cm-1": 387, "frequencies_at_zone_boundary_cm-1": {"q = (1/2, 0, 0)": [15, 15, 22, 22, 32, 32, 54, 54, 58, 58, 70, 70, 76, 76, 78, 78, 90, 90, 93, 93, 102, 102, 115, 115, 129, 129, 130, 130, 148, 148, 153, 153, 158, 158, 183, 183, 190, 190, 193, 193, 205, 205, 213, 213, 218, 218, 221, 221, 233, 233, 249, 249, 256, 256, 257, 257, 261, 261, 267, 267, 268, 268, 271, 271, 274, 274, 281, 281, 298, 298, 320, 320, 322, 322, 343, 343, 347, 347, 359, 359, 374, 374, 378, 378], "q = (0, 0, 1/2)": [18, 18, 25, 25, 32, 32, 51, 51, 53, 53, 64, 64, 81, 81, 90, 90, 90, 90, 98, 98, 102, 102, 106, 106, 118, 118, 128, 128, 142, 142, 155, 155, 172, 172, 185, 185, 191, 191, 196, 196, 200, 200, 215, 215, 220, 220, 221, 221, 226, 226, 250, 250, 256, 256, 258, 258, 261, 261, 264, 264, 267, 267, 268, 268, 273, 273, 287, 287, 292, 292, 312, 312, 330, 330, 342, 342, 356, 356, 358, 358, 366, 366, 383, 383], "q = (1/2, 0, 1/2)": [19, 19, 22, 22, 48, 48, 51, 51, 63, 63, 69, 69, 77, 77, 80, 80, 93, 93, 96, 96, 97, 97, 103, 103, 129, 129, 130, 130, 148, 148, 152, 152, 155, 155, 187, 187, 190, 190, 191, 191, 209, 209, 215, 215, 217, 217, 220, 220, 233, 233, 249, 249, 256, 256, 257, 257, 263, 263, 264, 264, 267, 267, 268, 268, 276, 276, 280, 280, 308, 308, 308, 308, 325, 325, 341, 341, 352, 352, 357, 357, 375, 375, 379, 379], "q = (0, 1/2, 1/2)": [49, 49, 57, 57, 88, 88, 89, 89, 104, 104, 105, 105, 115, 115, 117, 117, 119, 119, 119, 119, 138, 138, 143, 143, 151, 151, 153, 153, 163, 163, 172, 172, 185, 185, 186, 186, 203, 203, 210, 210, 218, 218, 220, 220, 228, 228, 237, 237, 244, 244, 251, 251, 255, 255, 255, 255, 261, 261, 272, 272, 288, 288, 290, 290, 293, 293, 294, 294, 300, 300, 306, 306, 316, 316, 319, 319, 322, 322, 328, 328, 334, 334, 338, 338], "q = (0, 1/2, 0)": [49, 49, 56, 56, 88, 88, 90, 90, 103, 103, 104, 104, 114, 114, 117, 117, 118, 118, 120, 120, 139, 139, 141, 141, 156, 156, 158, 158, 165, 165, 172, 172, 182, 182, 185, 185, 202, 202, 209, 209, 217, 217, 218, 218, 230, 230, 234, 234, 242, 242, 255, 255, 256, 256, 258, 258, 261, 261, 272, 272, 288, 288, 289, 289, 291, 291, 294, 294, 300, 300, 307, 307, 317, 317, 318, 318, 322, 322, 329, 329, 334, 334, 338, 338], "q = (1/2, 1/2, 1/2)": [52, 52, 52, 52, 88, 88, 88, 88, 105, 105, 105, 105, 116, 116, 116, 116, 120, 120, 120, 120, 144, 144, 144, 144, 147, 147, 147, 147, 170, 170, 170, 170, 186, 186, 186, 186, 206, 206, 206, 206, 216, 216, 216, 216, 232, 232, 232, 232, 249, 249, 249, 249, 256, 256, 256, 256, 266, 266, 266, 266, 289, 289, 289, 289, 294, 294, 294, 294, 302, 302, 302, 302, 318, 318, 318, 318, 325, 325, 325, 325, 337, 337, 337, 337], "q = (1/2, 1/2, 0)": [53, 53, 53, 53, 88, 88, 88, 88, 104, 104, 104, 104, 114, 114, 114, 114, 120, 120, 120, 120, 144, 144, 144, 144, 152, 152, 152, 152, 170, 170, 170, 170, 185, 185, 185, 185, 206, 206, 206, 206, 214, 214, 214, 214, 232, 232, 232, 232, 249, 249, 249, 249, 257, 257, 257, 257, 267, 267, 267, 267, 291, 291, 291, 291, 292, 292, 292, 292, 302, 302, 302, 302, 318, 318, 318, 318, 326, 326, 326, 326, 337, 337, 337, 337]}, "dispersion_cm-1": {"(ζ, 0, 0)": {"ζ = 0": [0, 0, 0, 17, 21, 29, 29, 47, 56, 67, 69, 70, 79, 79, 86, 86, 86, 88, 91, 96, 104, 111, 114, 114, 126, 129, 129, 130, 142, 144, 150, 156, 170, 173, 178, 183, 185, 191, 194, 194, 202, 213, 214, 214, 214, 221, 222, 222, 222, 233, 246, 250, 256, 256, 257, 258, 263, 263, 267, 267, 268, 268, 269, 270, 272, 277, 281, 284, 287, 302, 310, 321, 329, 332, 334, 340, 349, 357, 362, 363, 366, 367, 376, 382], "ζ = 1/4*": [11, 17, 18, 22, 25, 31, 39, 43, 62, 66, 69, 70, 78, 79, 80, 80, 85, 92, 92, 97, 103, 107, 113, 117, 123, 129, 130, 137, 138, 148, 151, 155, 161, 168, 182, 184, 185, 191, 193, 194, 204, 207, 213, 214, 215, 221, 221, 222, 228, 233, 248, 249, 256, 257, 257, 257, 262, 262, 267, 267, 268, 268, 268, 272, 274, 275, 281, 282, 291, 302, 314, 320, 324, 329, 339, 340, 349, 351, 359, 361, 370, 371, 376, 381], "ζ = 1/2": [15, 15, 22, 22, 32, 32, 54, 54, 58, 58, 70, 70, 76, 76, 78, 78, 90, 90, 93, 93, 102, 102, 115, 115, 129, 129, 130, 130, 148, 148, 153, 153, 158, 158, 183, 183, 190, 190, 193, 193, 205, 205, 213, 213, 218, 218, 221, 221, 233, 233, 249, 249, 256, 256, 257, 257, 261, 261, 267, 267, 268, 268, 271, 271, 274, 274, 281, 281, 298, 298, 320, 320, 322, 322, 343, 343, 347, 347, 359, 359, 374, 374, 378, 378]}, "(0, ζ, 0)": {"ζ = 0": [0, 0, 0, 17, 21, 29, 45, 56, 56, 67, 69, 70, 79, 79, 85, 86, 86, 88, 91, 96, 104, 111, 111, 114, 114, 129, 129, 130, 142, 144, 150, 170, 170, 178, 183, 185, 190, 191, 194, 194, 202, 209, 213, 214, 214, 221, 221, 222, 222, 233, 246, 250, 256, 256, 258, 261, 263, 263, 263, 267, 267, 268, 269, 270, 277, 277, 281, 284, 287, 310, 314, 321, 329, 332, 334, 340, 350, 357, 362, 363, 367, 370, 371, 376], "ζ = 1/4*": [51, 54, 54, 66, 68, 72, 75, 81, 82, 84, 85, 92, 99, 101, 104, 105, 108, 109, 116, 127, 128, 129, 136, 141, 142, 145, 154, 157, 159, 173, 176, 182, 182, 188, 188, 189, 196, 196, 196, 200, 208, 209, 213, 214, 220, 221, 226, 226, 230, 235, 235, 244, 256, 258, 259, 261, 266, 267, 268, 271, 282, 282, 285, 287, 287, 291, 296, 296, 299, 301, 302, 307, 318, 320, 322, 322, 330, 333, 334, 334, 339, 340, 351, 357], "ζ = 1/2": [49, 49, 56, 56, 88, 88, 90, 90, 103, 103, 104, 104, 114, 114, 117, 117, 118, 118, 120, 120, 139, 139, 141, 141, 156, 156, 158, 158, 165, 165, 172, 172, 182, 182, 185, 185, 202, 202, 209, 209, 217, 217, 218, 218, 230, 230, 234, 234, 242, 242, 255, 255, 256, 256, 258, 258, 261, 261, 272, 272, 288, 288, 289, 289, 291, 291, 294, 294, 300, 300, 307, 307, 317, 317, 318, 318, 322, 322, 329, 329, 334, 334, 338, 338]}, "(0, 0, ζ)": {"ζ = 0": [0, 0, 0, 17, 21, 29, 29, 45, 56, 67, 69, 72, 79, 79, 85, 86, 86, 88, 91, 96, 111, 111, 114, 114, 116, 129, 129, 130, 142, 144, 150, 156, 170, 170, 183, 185, 185, 191, 194, 194, 202, 209, 213, 214, 214, 221, 221, 222, 222, 235, 246, 250, 256, 256, 257, 258, 261, 263, 263, 267, 267, 268, 268, 270, 270, 277, 281, 282, 284, 310, 314, 321, 329, 330, 332, 340, 350, 354, 362, 363, 365, 370, 376, 387], "ζ = 1/4*": [16, 16, 17, 22, 28, 31, 34, 47, 50, 60, 65, 78, 80, 82, 85, 88, 89, 90, 91, 94, 104, 109, 110, 112, 116, 126, 129, 129, 142, 143, 153, 156, 167, 179, 180, 186, 190, 191, 193, 195, 201, 205, 214, 214, 218, 220, 221, 222, 222, 232, 247, 250, 256, 256, 257, 258, 261, 262, 263, 267, 267, 267, 268, 268, 272, 275, 282, 285, 287, 303, 313, 316, 329, 331, 336, 342, 352, 353, 361, 362, 366, 366, 379, 385], "ζ = 1/2": [18, 18, 25, 25, 32, 32, 51, 51, 53, 53, 64, 64, 81, 81, 90, 90, 90, 90, 98, 98, 102, 102, 106, 106, 118, 118, 128, 128, 142, 142, 155, 155, 172, 172, 185, 185, 191, 191, 196, 196, 200, 200, 215, 215, 220, 220, 221, 221, 226, 226, 250, 250, 256, 256, 258, 258, 261, 261, 264, 264, 267, 267, 268, 268, 273, 273, 287, 287, 292, 292, 312, 312, 330, 330, 342, 342, 356, 356, 358, 358, 366, 366, 383, 383]}}, "density_of_states": {"bin_width_cm-1": 20, "percent_of_modes": [0, 1, 4, 4, 7, 8, 5, 5, 5, 7, 7, 6, 7, 8, 8, 6, 7, 4, 1, 0]}, "mean_frequency_cm-1": 206, "mean_frequency_by_element_cm-1": {"Sc": 209, "Ge": 104, "S": 229}, "debye_temperature_of_the_mean_frequency_K": 395, "widest_gap_cm-1": 0, "zero_point_energy_meV_per_atom": 38.3, "vibrational_free_energy_meV_per_atom": {"50 K": 38, "100 K": 35, "200 K": 19, "298 K": -7, "600 K": -128, "1000 K": -348}, "vibrational_entropy_J_per_K_mol_atoms": {"50 K": 2.9, "100 K": 9.1, "200 K": 21.0, "298 K": 29.6, "600 K": 46.2, "1000 K": 58.7}, "isochoric_heat_capacity_J_per_K_mol_atoms": {"50 K": 5.5, "100 K": 13.1, "200 K": 20.4, "298 K": 22.7, "600 K": 24.4, "1000 K": 24.7}, "isochoric_specific_heat_at_298_K_J_per_g_K": 0.546, "mean_on_site_force_constant_N_per_m": {"Sc": 137, "Ge": 68, "S": 111}, "rms_displacement_along_one_axis_at_298_K_Å": {"Sc": 0.105, "Ge": 0.167, "S": 0.107}, "rms_displacement_along_one_axis_at_0_K_Å": {"Sc": 0.048, "Ge": 0.056, "S": 0.053}, "rms_displacement_by_axis_at_298_K_Å": {"Sc": {"a": 0.122, "b": 0.091, "c": 0.1}, "Ge": {"a": 0.135, "b": 0.203, "c": 0.156}, "S": {"a": 0.118, "b": 0.095, "c": 0.106}}}, "structure": {"cell": {"a": 11.869, "b": 3.719, "c": 13.451}, "sites": [["Sc", "4c", 0.0797, 0.25, 0.1195], ["Sc", "4c", 0.0823, 0.25, 0.5863], ["Ge", "4c", 0.3055, 0.25, 0.329], ["S", "4c", 0.0827, 0.25, 0.9255], ["S", "4c", 0.2884, 0.25, 0.6644], ["S", "4c", 0.3784, 0.25, 0.9667], ["S", "4c", 0.4631, 0.25, 0.2204]], "relaxed_in": "r²SCAN", "starting_structure": "a calculated one from the Alexandria database"}, "ground_state": {"method": "r²SCAN", "program": "dft", "energy_above_hull_meV_per_atom": 78, "magnetic_order": "none"}, "notes_on_the_results": {"notes": ["The zone's boundary is listed only where a wave doubles the cell. The softest mode there has 77% of its kinetic energy on Ge and 14% on S, and moves the atoms mostly along b. Ge moves furthest.", "The spectrum has no gap wider than 6 cm⁻¹."]}, "run_times": {"this_property": ["r²SCAN single point (28 atoms, 48 k-points): 42 s on 4 vCPUs (AMD EPYC).", "r²SCAN single point, 114 runs: from 18 s (28 atoms, 48 k-points) to 2.0 min (56 atoms, 24 k-points) on 16 vCPUs, summing to 79 min.", "r²SCAN DFPT permittivity and Born charges with their ground state (28 atoms, 40 k-points, further k-points of its own for the field's response): 2.2 min on 16 vCPUs (AMD EPYC).", "phonopy, phonon spectrum and thermal properties from given force constants (28 atoms): 5 s on 4 vCPUs (AMD EPYC).", "phonopy, phonon density of states from given force constants (28 atoms): 2 s on 4 vCPUs (AMD EPYC).", "phonopy, phonon dispersion from given force constants (28 atoms): 2 s on 4 vCPUs (AMD EPYC).", "Together these used 22 vCPU-hours."]}}